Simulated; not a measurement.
{"series": "A molecule breaks one of a surface atom's bonds (the etchant: HF; the proton's relay: H₂O; the surface: β-Si₃N₄(0001) with 6.0 Cl and 6.0 NH per nm²; the site: 1; the atom's end groups: Cl; the atom's bonds to the solid: 3; the kind of bond: one to the solid)", "what_changes": "the bond", "about": "These values are gathered from the members' own records, and the series may have further members that aren't given here. A pair of members is compared in the methods that have both. The methods disagree on it if two put it in opposite orders, each by more than any stated margin, and it's otherwise too close to tell if one is within that margin. Signs are counted likewise. A percentage is null where the mean size is within the margin. Agreement between methods doesn't show that they're right.", "quantities": [{"quantity": "the barrier from the lowest earlier minimum on the surface to the saddle, in eV"}, {"quantity": "the largest rise on the whole way from the reactants to the products, any desorption included, in eV"}, {"quantity": "the saddle's energy from the gas, in eV"}, {"quantity": "the adsorption energy, in eV", "methods_and_checks": [{"for": ["to *N (a back bond)"], "about": "Plane-wave PAW DFT on slabs in VASP 6.6.1, with no zero-point terms. A learned potential proposed the structures, r²SCAN+rVV10 converged them, and any other method is a single point on those. Where 17 saddles from the same search were set against experiments, mostly for small molecules on silicon and metals, r²SCAN+rVV10's energy from the gas was off by 0.38 eV on average (70% of their mean size), and too low in 16. Against seven measured activation energies of eliminations from silanes, halodisilanes and germanes in the gas, r²SCAN+rVV10 with zero-point terms was off by 0.18 eV on average (8%), and missed our mark on the changes between like reactions (0.28 eV off, or about 100% of their mean size). On those molecules ωB97M-V (7%) and CCSD(T) (5%) met our marks. The highest step of one atom's removal didn't predict the measured activation energies of eight whole etches of Si and SiO₂, and missed our mark. Three of those, all by halogens or their atoms, had a stage for which no path to a stable product was found, and the other five were off by 0.8 eV on average (about 80%). These checks, and any counts of repeated searches, are from calculations in our DFT code, another code. The quickest 26 of 28 steps that were searched afresh in both codes had the same sort of outcome, though in one a search found only a part of the path. Their r²SCAN+rVV10 barriers and other energies differed by a mean 0.018 eV (under 2%), and by at most 0.05 eV but for two reaction energies (0.13 and 0.28 eV), whose searches probably found different products. The other 2 weren't compared. RPBE has no dispersion term, so can put a state that dispersion binds, as it does a large adsorbed molecule, far too high. The methods' agreement is therefore also counted without it. A value “on a cluster” is a hybrid's on the slab, corrected to the named method on a cluster that is cut from it, and so isn't independent of that hybrid's."}, {"for": ["to *NH (a back bond)"], "about": "Plane-wave PAW DFT on slabs in VASP 6.6.1, with no zero-point terms. A learned potential proposed the structures, r²SCAN+rVV10 converged them, and any other method is a single point on those. Where 17 saddles from the same search were set against experiments, mostly for small molecules on silicon and metals, r²SCAN+rVV10's energy from the gas was off by 0.38 eV on average (70% of their mean size), and too low in 16. Against seven measured activation energies of eliminations from silanes, halodisilanes and germanes in the gas, r²SCAN+rVV10 with zero-point terms was off by 0.18 eV on average (8%), and missed our mark on the changes between like reactions (0.28 eV off, or about 100% of their mean size). On those molecules ωB97M-V (7%) and CCSD(T) (5%) met our marks. The highest step of one atom's removal didn't predict the measured activation energies of eight whole etches of Si and SiO₂, and missed our mark. Three of those, all by halogens or their atoms, had a stage for which no path to a stable product was found, and the other five were off by 0.8 eV on average (about 80%). These checks, and any counts of repeated searches, are from calculations in our DFT code, another code. The quickest 26 of 28 steps that were searched afresh in both codes had the same sort of outcome, though in one a search found only a part of the path. Their r²SCAN+rVV10 barriers and other energies differed by a mean 0.018 eV (under 2%), and by at most 0.05 eV but for two reaction energies (0.13 and 0.28 eV), whose searches probably found different products. The other 2 weren't compared. RPBE has no dispersion term, so can put a state that dispersion binds, as it does a large adsorbed molecule, far too high. The methods' agreement is therefore also counted without it."}], "agreement": {"margin": 0.03, "all methods but CCSD(T) on a cluster and RPBE and ωB97M-V on a cluster": {"on_each_pair's_order": {"agree": 0, "disagree": 0, "too_close_to_tell": 1}}, "all methods": {"on_each_pair's_order": {"agree": 0, "disagree": 0, "too_close_to_tell": 1}}, "HSE06-D3(BJ) against r²SCAN+rVV10": {"on_each_pair's_order": {"agree": 0, "disagree": 0, "too_close_to_tell": 1}, "mean_difference": 0.08, "mean_absolute_difference_as_percent_of_the_mean_size": 10.7}, "rev-vdW-DF2 against r²SCAN+rVV10": {"on_each_pair's_order": {"agree": 0, "disagree": 0, "too_close_to_tell": 1}, "mean_difference": 0.085, "mean_absolute_difference_as_percent_of_the_mean_size": 11.3}, "RPBE against r²SCAN+rVV10": {"on_each_pair's_order": {"agree": 0, "disagree": 0, "too_close_to_tell": 1}, "mean_difference": 0.5, "mean_absolute_difference_as_percent_of_the_mean_size": 66.7}}}, {"quantity": "the reaction energy, in eV", "methods_and_checks": [{"for": ["to *N (a back bond)"], "about": "Plane-wave PAW DFT on slabs in VASP 6.6.1, with no zero-point terms. A learned potential proposed the structures, r²SCAN+rVV10 converged them, and any other method is a single point on those. Where 17 saddles from the same search were set against experiments, mostly for small molecules on silicon and metals, r²SCAN+rVV10's energy from the gas was off by 0.38 eV on average (70% of their mean size), and too low in 16. Against seven measured activation energies of eliminations from silanes, halodisilanes and germanes in the gas, r²SCAN+rVV10 with zero-point terms was off by 0.18 eV on average (8%), and missed our mark on the changes between like reactions (0.28 eV off, or about 100% of their mean size). On those molecules ωB97M-V (7%) and CCSD(T) (5%) met our marks. The highest step of one atom's removal didn't predict the measured activation energies of eight whole etches of Si and SiO₂, and missed our mark. Three of those, all by halogens or their atoms, had a stage for which no path to a stable product was found, and the other five were off by 0.8 eV on average (about 80%). These checks, and any counts of repeated searches, are from calculations in our DFT code, another code. The quickest 26 of 28 steps that were searched afresh in both codes had the same sort of outcome, though in one a search found only a part of the path. Their r²SCAN+rVV10 barriers and other energies differed by a mean 0.018 eV (under 2%), and by at most 0.05 eV but for two reaction energies (0.13 and 0.28 eV), whose searches probably found different products. The other 2 weren't compared. RPBE has no dispersion term, so can put a state that dispersion binds, as it does a large adsorbed molecule, far too high. The methods' agreement is therefore also counted without it. A value “on a cluster” is a hybrid's on the slab, corrected to the named method on a cluster that is cut from it, and so isn't independent of that hybrid's."}, {"for": ["to *NH (a back bond)"], "about": "Plane-wave PAW DFT on slabs in VASP 6.6.1, with no zero-point terms. A learned potential proposed the structures, r²SCAN+rVV10 converged them, and any other method is a single point on those. Where 17 saddles from the same search were set against experiments, mostly for small molecules on silicon and metals, r²SCAN+rVV10's energy from the gas was off by 0.38 eV on average (70% of their mean size), and too low in 16. Against seven measured activation energies of eliminations from silanes, halodisilanes and germanes in the gas, r²SCAN+rVV10 with zero-point terms was off by 0.18 eV on average (8%), and missed our mark on the changes between like reactions (0.28 eV off, or about 100% of their mean size). On those molecules ωB97M-V (7%) and CCSD(T) (5%) met our marks. The highest step of one atom's removal didn't predict the measured activation energies of eight whole etches of Si and SiO₂, and missed our mark. Three of those, all by halogens or their atoms, had a stage for which no path to a stable product was found, and the other five were off by 0.8 eV on average (about 80%). These checks, and any counts of repeated searches, are from calculations in our DFT code, another code. The quickest 26 of 28 steps that were searched afresh in both codes had the same sort of outcome, though in one a search found only a part of the path. Their r²SCAN+rVV10 barriers and other energies differed by a mean 0.018 eV (under 2%), and by at most 0.05 eV but for two reaction energies (0.13 and 0.28 eV), whose searches probably found different products. The other 2 weren't compared. RPBE has no dispersion term, so can put a state that dispersion binds, as it does a large adsorbed molecule, far too high. The methods' agreement is therefore also counted without it."}], "agreement": {"margin": 0.03, "all methods but RPBE": {"on_each_pair's_order": {"agree": 1, "disagree": 0}}, "all methods": {"on_each_pair's_order": {"agree": 1, "disagree": 0}}, "HSE06-D3(BJ) against r²SCAN+rVV10": {"on_each_pair's_order": {"agree": 1, "disagree": 0}, "mean_difference": 0.19, "mean_absolute_difference_as_percent_of_the_mean_size": 27.1}, "rev-vdW-DF2 against r²SCAN+rVV10": {"on_each_pair's_order": {"agree": 1, "disagree": 0}, "mean_difference": 0.035, "mean_absolute_difference_as_percent_of_the_mean_size": 13.6}, "RPBE against r²SCAN+rVV10": {"on_each_pair's_order": {"agree": 1, "disagree": 0}, "mean_difference": 0.425, "mean_absolute_difference_as_percent_of_the_mean_size": 60.7}}}]}